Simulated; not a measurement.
{"formula": "MoO3", "space_group": "Pnma", "property": "relaxed structure and ground state", "method": {"name": "MS2", "program": "VASP 6.6.1", "in_general": "The crystal is relaxed with density functional theory in VASP, a plane-wave PAW code, using MS2, a meta-GGA functional, with spin. DFT starts from a learned potential's guess (PET-MAD or PET-OMat) where that lies near the starting structure, and from the starting structure too where the guess goes far. A few collinear magnetic orders are tried wherever a moment survives, and the relaxation keeps the starting symmetry unless such an order lowers it. All this is at 0 K, for perfectly ordered crystals, without zero-point energy, spin–orbit coupling, a Hubbard U or long-range dispersion forces. VASP gives the energies, forces and stresses, and our own optimiser moves the atoms and the cell, with the stress corrected for the finite cutoff. In our tests, runs on one structure settled in states up to 0.17 eV per atom apart, and volumes were up to 8% too small."}, "values": {"volume_Å3_per_atom": 13.56, "density_g_per_cm3": 4.41, "formation_energy_eV_per_atom": -1.895, "band_gap_eV": 2.16, "least_direct_gap_eV": 3.1, "magnetic_order": "none"}, "structure": {"cell": {"a": 15.109, "b": 3.675, "c": 3.908}, "sites": [["Mo", "4c", 0.0966, 0.25, 0.0756], ["O", "4c", 0.0824, 0.25, 0.5195], ["O", "4c", 0.2065, 0.25, 0.0324], ["O", "4c", 0.4395, 0.25, 0.4981]], "relaxed_in": "MS2", "starting_structure": "a measured one from the Crystallography Open Database", "before_relaxation": {"space_group": "Pnma", "cell": {"a": 13.86, "b": 3.697, "c": 3.962}, "sites": [["Mo", "4c", 0.1013, 0.25, 0.085], ["O", "4c", 0.0881, 0.25, 0.5211], ["O", "4c", 0.2212, 0.25, 0.0348], ["O", "4c", 0.4361, 0.25, 0.5019]]}}, "measured": ["Measured at an unlisted temperature: a = 13.860 Å, b = 3.697 Å and c = 3.962 Å (Sitepu, Powder Diffraction, 2009; COD 9014987). The relaxed volume is 6.9% larger. In the measured cell, the relaxed fractional coordinates put every atom within 0.21 Å of its measured place."], "notes_on_the_results": {"notes": ["Relaxed MoO₃: space group Pnma, 16 atoms in the primitive cell, 13.56 Å³ per atom, 4.41 g/cm³", "Neighbours: Mo has 6 O (4 at 1.67 to 1.94 and 2 at 2.18 to 2.39 Å) [MoO₆ octahedron, uneven bonds, angles 73 to 105°]. O1 has 2 Mo at 1.75 and 2.18 Å (167° apart). O2 has 1 Mo at 1.67 Å. O3 has 3 Mo (2 at 1.94 and 1 at 2.39 Å, the nearest two 143° apart). The shortest Mo–Mo distance is 3.50 Å.", "The strongest bonds, judged by their lengths, form layers, and the shortest contact between those is O–O at 2.99 Å.", "Formation energy: −1.895 eV per atom, from bcc Mo (space group Im-3m) and O₂ molecules.", "Magnetism: no moments survive from a start with parallel spins.", "Band gap (MS2): 2.16 eV, indirect, from the zone-boundary point k = (0, 0.5, 0.5) to Γ. The least direct gap is 3.10 eV, at Γ. Here k is in the reciprocal axes of the conventional cell."]}, "run_times": {"this_calculation": ["VASP, MS2 single point (16 atoms, 24 k-points, spin-polarised, light settings): 4.0 min on 4 vCPUs (AMD EPYC).", "The learned potential PET-OMat, finite-difference Hessian to precondition DFT's relaxation, 3 runs (16 atoms): 7 to 11 s each on 4 vCPUs, summing to 27 s.", "VASP, MS2 relaxation, 2 runs (16 atoms, 24 k-points): 5.8 min (3 steps) and 15 min (8 steps) on 4 vCPUs.", "VASP, MS2 relaxation (16 atoms, 98 k-points, 3 steps): 3.5 min on 16 vCPUs (AMD EPYC).", "VASP, MS2 single point with band energies (16 atoms, 36 k-points, bands at 98 k-points): 21 min on 4 vCPUs (AMD EPYC).", "Together these used 4.0 vCPU-hours."]}}